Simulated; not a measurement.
{"material": "Fm-3m Cu(100) on Pm-3n V₃Sb(100)", "family": "joints between two conductors", "design": {"substrate": "V3Sb", "film": "Cu", "fit": 1}, "method": "One abrupt interface between two stoichiometric slabs in vacuum, at 0 K, with the film strained to the substrate. Indices are on the axes of each space group's standard setting. Each crystal was relaxed beforehand in r²SCAN+rVV10 in VASP. The learned potential PET-MAD ranked its faces and endings, and with D3 chose the arrangement, and but for magnetic metals and some other magnets set the film's thinning and inner displacements and each slab's far face, which DFT holds as they are. r²SCAN+rVV10 in our DFT code (PAW, 480 eV, dipole correction) relaxed up to 6 Å on each side of the interface, and the same atoms of each slab alone, for up to three pairs of endings. The values are those of the pair with the highest work of separation less the cost of its two cuts, which is the potential's less what the bare slabs gain in DFT.", "check_against_measurements": {"summary": "The works were compared with published values for 30 pairs. The 6 pairs of solid elements, whose values rest on estimated surface energies, were 0.27 J/m² off (root mean square), but the 24 of a metal on a carbide, nitride or boride, mostly measured as liquid drops and then raised by 28% (the median by which the solid metals' calculated surface energies exceed their liquids' measured surface tensions), were 1.3 J/m² too high on average, and their differences hardly beat predicting none (1.15 against 1.26 J/m²). The work functions of 41 faces, nearly all of elements, were 0.31 eV off, and 0.11 eV too low on average. Works between other compounds, and the distance, are unchecked. About a fifth of the library was added after this comparison: most of its magnets, ordered alloys and semimetals, every crystal of over 24 atoms, and those with Pr, Nd or a noble gas.", "properties": {"work of separation": {"bar": "missed, with an error in a change of 1.18 J/m², against a bar of 0.45 and 1.44 for predicting no change", "least_change_taken_as_resolved": "1.45 J/m²"}, "contact potential": {"bar": "missed, with an error in a change of 0.41 eV, against a bar of 0.30 and 0.82 for predicting no change", "least_change_taken_as_resolved": "0.45 eV"}}}, "warnings": ["Nothing tests how far the two crystals would react in time, or whether this interface could be grown. Other faces, endings or oxygen contents can give very different values."], "substrate": {"formula": "V3Sb", "space_group": "Pm-3n", "lattice_lengths_A": [4.899, 4.899, 4.899], "face": "(100)", "cells_in_the_ending": 1, "outer_planes_before_relaxing": "V₂Sb, V at 1.2 Å, V₂Sb at 2.4 Å", "on_the_relaxed_bare_face": "each element's outermost atom lies at a depth of 0.0 Å for Sb and 0.5 Å for V", "bare_work_function_eV": 4.1}, "film": {"formula": "Cu", "space_group": "Fm-3m", "lattice_lengths_A": [3.569, 3.569, 3.569], "face": "(100)", "cells_in_the_ending": 1, "outer_planes_before_relaxing": "Cu, Cu at 1.8 Å", "note": "The lattice lengths are the unstrained crystal's, and the bare levels the strained film's.", "bare_work_function_eV": 4.66}, "fit": "4 cells of Cu(100) on 1 of V₃Sb(100), with [01-1] along [010], in 24.0 Å² and 48 atoms; the film is strained by −3.0% and −3.0% in the plane and +3.6% along its normal", "values": {"work_of_separation_J_per_m2": 3.15, "shortest_distance_across_A": 2.54, "contact_potential_eV": 0.56}, "standard_errors": {"work_of_separation_J_per_m2": 0.06, "contact_potential_eV": 0.24, "shortest_distance_across_A": 0.11}, "definitions": {"work_of_separation_J_per_m2": "The energy to part the interface into two relaxed slabs, with the film still strained.", "shortest_distance_across_A": "The shortest distance between an atom of the substrate and one of the film.", "contact_potential_eV": "The film's work function less the substrate's, on the bare faces that join.", "standard_errors": "Rough allowances for tied endings, a field in a slab, charge in r²SCAN's bands or a semimetal's gap on the k-mesh. They aren't statistical, and leave out the method's own error."}, "search": ["the learned potential PET-MAD, with D3's dispersion, relaxed 32 placings of 2 pairs of endings, and has a work of separation of 3.53 J/m² for this one", "V₃Sb ends, before relaxing and in one cell of its face, in V₂Sb, V at 1.2 Å, V₂Sb at 2.4 Å"], "other_endings": ["in the same DFT with V₃Sb ending in V, V₂Sb at 1.2 Å, V at 2.4 Å, which ranks 0.11 J/m² behind: contact potential +1.03 eV and work of separation 3.03 J/m², with a bare work function of 3.63 eV for V₃Sb and Cu–V nearest across (its joined cell's furthest atom, of V, moved 0.28 Å)", "another pair of endings ties with the first, in this ranking or in the potential's alone, so its values could have come first"], "bonding": "shortest distance across 2.54 Å (Cu–Sb, the film's atom first); contacts within 1.17 times their covalent radii and 0.7 Å of both atoms' shortest: Cu–Sb 8.3 per nm² at 2.54 Å, Cu–V 41.7 per nm² at 2.65–3.30 Å", "structure": {"cell_A": [[4.899, 0.0, 0.0], [0.0, 4.899, 0.0], [0.0, 0.0, 38.4]], "symbols": "V V V Sb V V V Sb V V V Sb V V V Sb V V V Sb Cu Cu Cu Cu Cu Cu Cu Cu Cu Cu Cu Cu Cu Cu Cu Cu Cu Cu Cu Cu Cu Cu Cu Cu Cu Cu Cu Cu", "substrate_atoms": 20, "positions_from_the_learned_potential_A": [[4.87, 2.45, 7.34], [2.45, 1.35, 8.43], [2.45, 3.55, 8.42], [4.9, 4.9, 8.27], [0.0, 2.45, 9.54], [1.22, 0.0, 10.8], [3.68, 0.0, 10.8], [2.45, 2.45, 10.87], [0.0, 2.45, 12.06], [2.45, 1.22, 13.26], [2.45, 3.67, 13.26], [0.0, 0.0, 13.26], [0.0, 2.45, 14.5], [1.25, 4.9, 15.68], [3.64, 4.9, 15.68], [2.45, 2.45, 15.68], [0.01, 2.45, 17.03], [2.44, 1.22, 18.06], [2.44, 3.68, 18.06], [4.89, 4.9, 18.05], [3.65, 2.44, 31.06], [4.88, 1.22, 29.27], [3.65, 2.44, 27.43], [4.88, 1.22, 25.61], [3.65, 2.44, 23.8], [4.88, 1.24, 21.97], [3.65, 2.45, 20.04], [1.21, 2.44, 31.06], [2.43, 1.22, 29.27], [1.21, 2.44, 27.43], [2.43, 1.22, 25.61], [1.2, 2.44, 23.8], [2.43, 1.24, 21.98], [1.17, 2.44, 20.02], [3.65, 4.89, 31.06], [4.88, 3.67, 29.27], [3.65, 4.89, 27.43], [4.88, 3.67, 25.61], [3.65, 4.89, 23.78], [4.88, 3.65, 21.97], [3.62, 4.9, 20.23], [1.21, 4.89, 31.06], [2.43, 3.67, 29.27], [1.21, 4.89, 27.43], [2.43, 3.67, 25.61], [1.2, 4.89, 23.79], [2.43, 3.65, 21.98], [1.25, 4.89, 20.23]], "relaxed_positions_A": [[4.87, 2.45, 7.34], [2.45, 1.35, 8.43], [2.45, 3.55, 8.42], [4.9, 4.9, 8.27], [0.0, 2.45, 9.54], [1.22, 0.0, 10.8], [3.68, 0.0, 10.8], [2.45, 2.45, 10.87], [0.0, 2.45, 12.06], [2.45, 1.22, 13.26], [2.45, 3.67, 13.26], [0.0, 0.0, 13.26], [-0.0, 2.45, 14.49], [1.23, 4.9, 15.68], [3.66, 4.9, 15.67], [2.45, 2.45, 15.69], [-0.0, 2.45, 17.06], [2.44, 1.25, 18.09], [2.44, 3.65, 18.09], [4.89, 4.9, 18.07], [3.66, 2.44, 31.17], [4.88, 1.22, 29.39], [3.66, 2.45, 27.55], [4.88, 1.22, 25.73], [3.66, 2.45, 23.9], [4.88, 1.24, 22.04], [3.66, 2.45, 20.11], [1.21, 2.44, 31.17], [2.43, 1.22, 29.39], [1.21, 2.45, 27.55], [2.43, 1.22, 25.73], [1.21, 2.45, 23.9], [2.43, 1.24, 22.05], [1.2, 2.45, 20.11], [3.66, 4.89, 31.17], [4.88, 3.67, 29.39], [3.66, 4.9, 27.55], [4.88, 3.67, 25.73], [3.65, 4.9, 23.89], [4.88, 3.66, 22.04], [3.63, 4.9, 20.27], [1.21, 4.89, 31.17], [2.43, 3.67, 29.39], [1.21, 4.9, 27.55], [2.43, 3.67, 25.73], [1.21, 4.9, 23.89], [2.43, 3.65, 22.05], [1.25, 4.9, 20.27]], "largest_force_eV_per_A": 0.043}, "run_times": ["structure search with the learned potential PET-MAD and D3 (48 atoms): 118 s on 16 vCPUs (AMD EPYC).", "r²SCAN+rVV10 relaxation of a slab in our DFT code, 5 runs (20 to 48 atoms): 28 to 129 s each on 16 vCPUs (AMD EPYC).", "r²SCAN+rVV10 single point of a slab in our DFT code, 5 runs (20 to 48 atoms): 21 to 162 s each on 16 vCPUs (AMD EPYC, Intel Xeon)."]}